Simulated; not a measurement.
{"formula": "YZr2Co9", "space_group": "R-3m", "property": "Bader charges", "method": {"name": "r²SCAN, with Bader's analysis of the density", "program": "our DFT code", "known_error": "In our tests on over 100 crystals, our DFT code's and VASP's mean charges of an element differed by 0.01 e in the median, and by about 0.3 e at most, in perchlorates, where our DFT code's match a calculation with all the electrons."}, "notes": ["Sites are numbered by element in the order of the structure's list, and are given only where an element's atoms differ by 0.05 e or more.", "A Bader charge is not an oxidation state: in a salt it's usually smaller, and in an alloy it also counts how the atoms share the space.", "Our own script averages the atoms' charges, and gives any maximum of the density on a bond between two like atoms of a non-metal or metalloid to those atoms.", "Electrons between the atoms, as in an electride, count as an atom's unless the density has a maximum there.", "The remaining notes are on the crystal's structure and ground state.", "r²SCAN puts the magnetic metals Cr, Fe and Co too low in energy beside many of their compounds, so one that has been made can seem unstable, most of all where that element is among its competing phases.", "r²SCAN can give a metal moments that are too large, or that the real one lacks, and can choose the wrong order."], "caution": "The crystal's structure or ground state is in some doubt; see the notes after the results.", "structure": {"cell": {"a": 4.904, "c": 23.775}, "sites": [["Y", "3a", 0, 0, 0], ["Zr", "6c", 0, 0, 0.1413], ["Co", "3b", 0, 0, 0.5], ["Co", "6c", 0, 0, 0.3302], ["Co", "18h", 0.1683, 0.8317, 0.2494]], "relaxed_in": "r²SCAN", "starting_structure": "a calculated one from the Alexandria database"}, "values": {"mean_charges_e": {"Y": 1.64, "Zr": 1.45, "Co": -0.5}, "charges_of_unlike_sites_e": {"Co1": -0.61, "Co2": -0.34, "Co3": -0.54}, "mean_basin_volumes_Å3": {"Y": 13.9, "Zr": 13.9, "Co": 13.7}}, "ground_state": {"method": "r²SCAN", "program": "our DFT code", "energy_above_hull_meV_per_atom": 35, "magnetic_order": "ferromagnetic"}, "notes_on_the_results": {"notes": ["The remaining notes are on the crystal's structure and ground state.", "Learned potentials relaxed some other structures of this formula and put them higher, and DFT didn't calculate them, so one may still be lower."]}, "run_times": {"this_property": ["Our DFT code, r²SCAN single point with Bader charges (12 atoms, 500 k-points, spin-polarised): 37 s on 16 vCPUs (AMD EPYC)."]}}